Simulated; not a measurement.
{"formula": "PuVCl5", "space_group": "P2_1/m", "property": "relaxed structure and formation energy", "method": {"name": "r²SCAN+U+rVV10 (U = 1 eV on V)", "program": "dft", "known_error": "On oxides and halides with a U in our tests, it missed measured formation enthalpies by 0.03 eV per atom and volumes by 2% on average."}, "notes": ["A learned potential took the relaxation's first steps, and DFT finished it. No distortion of lower symmetry was looked for, except any that an order of spins or orbitals brings, so the crystal may be unstable against one.", "The values with spin–orbit coupling rest on a further run, with no atom moved and the spins started along c. All the others leave it out. With Pa to Cm we haven't tested the coupling's effect on the formation energy against measurement, and it can differ much between functionals and between programs.", "The hull is built from a list of measured and predicted phases of these elements, in the same method. Most of those were relaxed by a learned potential and then loosely by DFT, which in a few left the potential's cell as it was.", "The energies of the metals with a U, and of O₂, F₂ and Cl₂, each have a shift that is fitted to measured formation enthalpies.", "The density takes Pu's mass number as 244.", "A label such as Cl1 counts that element's sites, in the structure's order.", "Our list of phases has no other structure of this formula, so none was compared.", "A partly filled 5f shell has several states in r²SCAN, and a calculation can end in one that is up to 0.1 eV per atom above the lowest, with another gap and another ranking of the magnetic orders.", "The moments on plutonium are the spins alone, without the orbital moment, which opposes the spin and is usually as large or larger. The real moments on plutonium, and their order, may be quite different, or they may vanish. With five 5f electrons plutonium's real moment is about 1 μB at most, and with six it is zero, so a larger spin here doesn't mean a larger real moment.", "Plutonium has no stable isotope, so this crystal is radioactive.", "Its gap is called direct or indirect in the zone of the magnetic cell, which is twice as large as the crystal's primitive cell and folds its bands. r²SCAN puts the filled 5f levels of plutonium too high and the empty ones too low, so the real gap may be much wider than r²SCAN's, as it was by 1.5 to 2 eV in our tests of three dioxides.", "r²SCAN+U+rVV10 can choose the wrong magnetic order, or give one to a crystal that really has none."], "values": {"formation_energy_eV_per_atom": -2.035, "energy_above_hull_meV_per_atom": 49, "band_gap_eV": 0.64, "gap_is_direct": false, "least_direct_gap_eV": 0.66, "density_g_per_cm3": 4.36, "volume_Å3_per_atom": 25.69, "magnetic_order": "antiferromagnetic", "kind_of_order_is_decided_in_this_method": true, "net_moment_μB_per_formula_unit": 0.0, "formation_energy_with_spin_orbit_eV_per_atom": -2.021, "band_gap_with_spin_orbit_eV": 0.65, "dimensions_of_bonding": 2, "is_polar": false, "nearest_neighbours_Å": {"V–Cl": 2.49, "Pu–Cl": 2.69}, "neighbours": {"Pu": "8 Cl at 2.69 to 2.99 Å", "V": "6 Cl (2 at 2.49, 2 at 2.51 and 2 at 2.54 Å) [VCl₆ octahedron, angles 82 to 99°]", "Cl1": "3 Pu (2 at 2.81 and 1 at 2.99 Å)", "Cl2": "3 V (1 at 2.49 and 2 at 2.54 Å)", "Cl3": "2 V at 2.51 Å (99° apart) and 1 Pu at 2.98 Å", "Cl4": "2 Pu at 2.69 Å (90° apart)", "Cl5": "1 V at 2.49 Å and 2 Pu at 2.88 Å"}, "shortest_distances_of_other_pairs_Å": {"V–V": 3.56, "Pu–Pu": 3.82}, "lowest_mixture_of_other_formulas": [{"formula": "PuCl3", "space_group": "P6_3/m", "share_of_atoms": 0.571, "formation_energy_eV_per_atom": -2.43, "structure_is_from": "the Materials Project"}, {"formula": "VCl2", "space_group": "P-3m1", "share_of_atoms": 0.429, "formation_energy_eV_per_atom": -1.623, "structure_is_from": "the Materials Project"}], "energy_above_that_mixture_meV_per_atom": 49}, "structure": {"cell": {"a": 6.97, "b": 3.819, "c": 13.55, "beta": 94.33}, "sites": [["Pu", "2e", 0.1551, 0.25, 0.1453], ["V", "2e", 0.6056, 0.25, 0.6008], ["Cl", "2e", 0.1191, 0.25, 0.9236], ["Cl", "2e", 0.2868, 0.25, 0.5052], ["Cl", "2e", 0.4937, 0.25, 0.2937], ["Cl", "2e", 0.603, 0.25, 0.9103], ["Cl", "2e", 0.9184, 0.25, 0.7026]], "relaxed_in": "r²SCAN+U+rVV10 (U = 1 eV on V)", "before_relaxation": {"source": "a calculated one from the Alexandria database", "space_group": "P2_1/m", "cell": {"a": 7.513, "b": 3.792, "c": 14.653, "beta": 102.48}, "sites": [["Pu", "2e", 0.1691, 0.25, 0.1376], ["V", "2e", 0.5946, 0.25, 0.6063], ["Cl", "2e", 0.1074, 0.25, 0.9315], ["Cl", "2e", 0.3066, 0.25, 0.4864], ["Cl", "2e", 0.5032, 0.25, 0.3085], ["Cl", "2e", 0.5979, 0.25, 0.8967], ["Cl", "2e", 0.8827, 0.25, 0.7186]]}}, "notes_on_the_results": {"notes": ["Through its 8 Cl, Pu shares faces with 2 Pu, and edges with 2 Pu and 2 V. Through its 6 Cl, V shares edges with 2 Pu and 4 V.", "The strongest bonds, judged by their lengths, form layers, and the shortest contact between those is Cl–Cl at 3.39 Å.", "The formation energy is relative to distorted δ-Pu (not its usual form, antiferromagnetic in r²SCAN+rVV10, unlike the real metal), V's fitted energy and Cl₂'s fitted energy.", "Occupations of the d shells' natural orbitals, out of 1 for each spin, with U = 1 eV on V: V, majority 0.99 × 2, 0.98, 0.16, 0.15 and minority 0.13, 0.12, 0.04, 0.03 × 2.", "Spin–orbit coupling changes the gap by at most a third, and on average narrows the direct gaps by under a third of the least one, so the bands are taken not to be inverted by it."]}, "run_times": {"relaxation_and_ground_state": ["The learned potential PET-OMat, first guess at the structure, which DFT may not use (14 atoms): 12 s on 4 vCPUs (AMD EPYC).", "r²SCAN+U+rVV10 single point, 2 runs (14 atoms, 24 k-points, spin-polarised): 3.4 to 4.2 min each on 4 vCPUs (Intel Xeon).", "r²SCAN+U+rVV10 single point, 32 runs (spin-polarised): from 30 s (14 atoms, 72 k-points, light settings) to 4.7 min (14 atoms, 128 k-points) on 16 vCPUs, summing to 52 min.", "r²SCAN+U+rVV10 search for the lowest filling of the orbitals (14 atoms, 8 k-points, spin-polarised, light settings): 6.7 min on 4 vCPUs (Intel Xeon).", "r²SCAN+U+rVV10 relaxation, 12 runs (spin-polarised): from 2.8 min (14 atoms, 112 k-points, 2 steps) to 11 min (14 atoms, 48 k-points, 17 steps) on 16 vCPUs, summing to 80 min.", "r²SCAN+U+rVV10 single point with band energies, 3 runs (28 atoms, spin-polarised): from 52 s (16 k-points, bands at 10 k-points) to 5.7 min (56 k-points, bands at 31 k-points) on 16 vCPUs, summing to 8.9 min.", "r²SCAN+U+rVV10+SOC single point with band energies (28 atoms, 16 k-points, bands at 10 k-points): 23 min on 16 vCPUs (Intel Xeon).", "r²SCAN+U+rVV10+SOC single point with band energies (28 atoms, 16 k-points, with a search for the band edges over many further k-points): 62 min on 32 vCPUs (Intel Xeon).", "Together these used 78 vCPU-hours."]}}